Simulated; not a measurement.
{"formula": "RbCuInBr6", "space_group": "P1", "property": "Bader charges", "method": {"name": "r²SCAN+U+rVV10 (U = 3 eV on Cu), with Bader's analysis of the density", "program": "our DFT code", "known_error": "In our tests on over 100 crystals, our DFT code's and VASP's mean charges of an element differed by 0.01 e in the median, and by about 0.3 e at most, in perchlorates, where our DFT code's match a calculation with all the electrons."}, "notes": ["Sites are numbered by element in the order of the structure's list, and are given only where an element's atoms differ by 0.05 e or more.", "A Bader charge is not an oxidation state: in a salt it's usually smaller, and in an alloy it also counts how the atoms share the space.", "Our own script averages the atoms' charges, and gives any maximum of the density on a bond between two like atoms of a non-metal or metalloid to those atoms.", "The remaining notes are on the crystal's structure and ground state.", "In our tests on five chlorides and bromides, the gap in r²SCAN with a U was up to 1.5 eV too narrow.", "r²SCAN+U+rVV10 can choose the wrong magnetic order, or give one to a crystal that really has none."], "caution": "The crystal's structure or ground state is in some doubt; see the notes after the results.", "values": {"mean_charges_e": {"Rb": 0.86, "Cu": 0.82, "In": 1.53, "Br": -0.54}, "charges_of_unlike_sites_e": {"Br1": -0.52, "Br2": -0.54, "Br3": -0.49, "Br4": -0.59, "Br5": -0.5, "Br6": -0.56}, "mean_basin_volumes_Å3": {"Rb": 29.1, "Cu": 13.0, "In": 15.4, "Br": 38.1}}, "structure": {"cell": {"a": 6.63, "b": 6.685, "c": 7.085, "alpha": 94.12, "beta": 98.26, "gamma": 109.92}, "sites": [["Rb", "1a", 0, 0, 0], ["Cu", "1a", 0.2085, 0.6832, 0.5558], ["In", "1a", 0.5902, 0.3712, 0.4927], ["Br", "1a", 0.2704, 0.4687, 0.2857], ["Br", "1a", 0.336, 0.0679, 0.6811], ["Br", "1a", 0.5157, 0.6439, 0.7632], ["Br", "1a", 0.5731, 0.0867, 0.2218], ["Br", "1a", 0.8834, 0.7103, 0.366], ["Br", "1a", 0.9445, 0.4176, 0.7475]], "relaxed_in": "r²SCAN+U+rVV10 (U = 3 eV on Cu)", "starting_structure": "a calculated one from the Alexandria database"}, "ground_state": {"method": "r²SCAN+U+rVV10", "program": "our DFT code", "energy_above_hull_meV_per_atom": 49, "magnetic_order": "antiferromagnetic"}, "notes_on_the_results": {"notes": ["The remaining notes are on the crystal's structure and ground state.", "The crystal's relaxation moved far from the starting structure."]}, "run_times": {"this_property": ["Our DFT code, r²SCAN+U+rVV10 single point with Bader charges (18 atoms, 72 k-points, spin-polarised): 1.9 min on 16 vCPUs (Intel Xeon)."]}}